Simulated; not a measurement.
{"formula": "BaMgAgSn2", "space_group": "I-4m2", "property": "relaxed structure and formation energy", "method": {"name": "r²SCAN", "program": "dft", "known_error": "On alloys and other crystals with few anions or none in our tests, it missed measured formation enthalpies by 0.05 eV per atom and volumes by 1.5% on average. Its competing phases and elements may have used one too. Put on one zero, their energies agreed within 0.13 meV per atom in nine of ten, but about one magnetic run in fifty ended in another state."}, "notes": ["A learned potential took the relaxation's first steps, and DFT finished it. No distortion of lower symmetry was looked for, except any that an order of spins or orbitals brings, so the crystal may be unstable against one.", "The values with spin–orbit coupling rest on a further run, with no atom moved. All the others leave it out.", "The hull is built from a list of measured and predicted phases of these elements, in the same method. Most of those were relaxed by a learned potential and then loosely by DFT, which in a few left the potential's cell as it was.", "In our tests the cohesive energies of 22 transition metals missed by 0.4 eV per atom on average, and a compound carries its elements' errors in proportion.", "The states at the Fermi level are averaged over about 0.1 eV.", "The formation energy is relative to bcc Ba, hcp Mg, fcc Ag and grey Sn.", "Our list of phases has no other structure of this formula, so none was compared.", "r²SCAN puts grey tin, the reference for Sn, about 0.1 eV per atom too far below white tin, the metal (against the real difference in Mehl et al., arXiv:2010.07168). So a metal's formation energy can be about 0.1 eV too high for each Sn atom, as our fit to measured intermetallics also finds, with a wide scatter. That changes its energy above the hull only where elemental Sn is a competing phase."], "values": {"formation_energy_eV_per_atom": -0.516, "energy_above_hull_meV_per_atom": 0, "cohesive_energy_eV_per_atom": 3.14, "band_gap_eV": 0.0, "states_at_fermi_level_per_eV_per_atom": 0.25, "unenhanced_sommerfeld_coefficient_mJ_per_K2_per_mol_of_atoms": 0.6, "density_g_per_cm3": 6.01, "volume_Å3_per_atom": 28.03, "magnetic_order": "none", "formation_energy_with_spin_orbit_eV_per_atom": -0.518, "band_gap_with_spin_orbit_eV": 0.0, "states_at_fermi_level_with_spin_orbit_per_eV_per_atom": 0.25, "dimensions_of_bonding": 3, "is_polar": false, "nearest_neighbours_Å": {"Ag–Sn": 2.88, "Mg–Sn": 2.88, "Ba–Sn": 3.69}, "neighbours": {"Ba": "8 Sn at 3.69 Å, 4 Mg at 3.87 Å and 4 Ag at 3.87 Å", "Mg": "4 Sn at 2.88 Å, 4 Ag at 3.39 Å and 4 Ba at 3.87 Å", "Ag": "4 Sn at 2.88 Å, 4 Mg at 3.39 Å and 4 Ba at 3.87 Å", "Sn": "2 Mg at 2.88 Å, 2 Ag at 2.88 Å, 1 Sn at 2.89 Å and 4 Ba at 3.69 Å"}, "lowest_mixture_of_other_formulas": [{"formula": "BaSn2", "space_group": "P-3m1", "share_of_atoms": 0.4, "formation_energy_eV_per_atom": -0.696, "structure_is_from": "the Materials Project"}, {"formula": "BaMg2Sn2", "space_group": "P4/nmm", "share_of_atoms": 0.333, "formation_energy_eV_per_atom": -0.578, "structure_is_from": "the Materials Project"}, {"formula": "MgAg3", "space_group": "Cmcm", "share_of_atoms": 0.267, "formation_energy_eV_per_atom": -0.13, "structure_is_by_analogy": true}], "energy_above_that_mixture_meV_per_atom": -10}, "structure": {"cell": {"a": 4.8, "c": 12.168}, "sites": [["Ba", "2a", 0, 0, 0], ["Mg", "2c", 0, 0.5, 0.25], ["Ag", "2d", 0, 0.5, 0.75], ["Sn", "4e", 0, 0, 0.3814]], "relaxed_in": "r²SCAN", "before_relaxation": {"source": "a calculated one from the Alexandria database", "space_group": "I-4m2", "cell": {"a": 4.827, "c": 12.244}, "sites": [["Ba", "2a", 0, 0, 0], ["Mg", "2c", 0, 0.5, 0.25], ["Ag", "2d", 0, 0.5, 0.75], ["Sn", "4e", 0, 0, 0.3807]]}}, "notes_on_the_results": {"notes": ["The relaxed crystal is itself among the listed phases, one from Alexandria.", "No moments survive from a start with parallel spins."]}, "run_times": {"relaxation_and_ground_state": ["The learned potential PET-MAD, first guess at the structure, which DFT may not use (5 atoms): 23 s on 4 vCPUs (AMD EPYC).", "r²SCAN single point, 4 runs (5 atoms): from 7 s (243 k-points, light settings) to 17 s (800 k-points) on 4 vCPUs (AMD EPYC), summing to 47 s.", "r²SCAN relaxation (5 atoms, 256 k-points, 5 steps): 14 s on 4 vCPUs (AMD EPYC).", "r²SCAN single point with band energies (5 atoms, 400 k-points, bands at 153 k-points): 32 s on 4 vCPUs (AMD EPYC).", "r²SCAN single point with density of states (5 atoms, 147 k-points, 1,176-point k-mesh for the density of states): 18 s on 4 vCPUs (AMD EPYC).", "r²SCAN+SOC single point with density of states (5 atoms, 147 k-points, 1,176-point k-mesh for the density of states): 20 s on 16 vCPUs (AMD EPYC).", "Together these used 14 vCPU-minutes."]}}